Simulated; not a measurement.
{"formula": "Cd4Te3S", "space_group": "Pmm2", "property": "lattice thermal conductivity", "of": {"temperature_K": 300}, "method": {"name": "the phonons' Boltzmann equation with three-phonon, four-phonon and isotope scattering, and wave-like tunnelling between branches, on forces from r²SCAN+rVV10", "program": "The DFT code, phono3py 4.13 and FourPhonon 1.3, with our own scripts for the force constants", "known_error": "In our test of r²SCAN near 300 K on 44 crystals that are bonded in three dimensions, it lay typically 13% above single crystals' measured values and 50% above polycrystals', and one in ten was off by a factor of 2."}, "notes": ["Te and S are ordered here on sites with like surroundings, over which a real sample may mix them at random. The conductivity is the ordered model's. Scattering by disorder is left out, so the disordered alloy's may be several times lower, above all where it mixes unlike masses.", "The conductivity is a mean over directions, for the perfect lattice as it is at 0 K, whether or not that survives to this temperature.", "The force constants were fitted to the forces in 178 randomly displaced supercells, with Born charges found by perturbation theory with r²SCAN.", "The strongest bonds set the cubic forces' share, which says little of a loosely held atom.", "The carriers' medians are weighted by the heat that each mode carries, and that of the free path needn't be the product of the other two. These medians follow whichever modes still carry the heat, so more scattering can raise them.", "Branches are counted from the lowest at each wavevector.", "The phonons' mesh has 1,309 wavevectors, and a listed mode's share of the heat is that of all its equivalent wavevectors together. The modes nearest Γ also stand for the longer waves that the mesh misses, so their shares, and those of the lowest frequencies, depend on the mesh. The four-phonon rates are sampled at random, so the lifetime and share of a mode that is scattered mostly that way can be far off.", "Tunnelling between branches is in the conductivity, and is left out of the shares of the heat and of the medians.", "The grains' walls are taken to scatter every phonon. The values by axis within one grain have the bulk crystal's tunnelling.", "An element's sites are numbered in the order in which the structure lists them.", "Wavevectors q are in the reciprocal axes of the conventional cell.", "The values leave out spin–orbit coupling.", "The remaining notes are on the crystal's structure and ground state.", "Without spin–orbit coupling, a narrow gap in r²SCAN+rVV10 of a compound of Sb, Te, Hg or Tl can be too wide as well as too narrow.", "With spin–orbit coupling a gap in r²SCAN+rVV10 is usually too narrow, so it needn't be nearer the real one than the gap without."], "caution": "The crystal's structure or ground state is in some doubt; see the notes after the results.", "structure": {"cell": {"a": 4.493, "b": 9.017, "c": 6.305}, "sites": [["Cd", "1a", 0, 0, 0], ["Cd", "1b", 0, 0.5, 0.0561], ["Cd", "2h", 0.5, 0.2697, 0.4989], ["Te", "1c", 0.5, 0, 0.2673], ["Te", "2g", 0, 0.2628, 0.7653], ["S", "1d", 0.5, 0.5, 0.2623]], "relaxed_in": "r²SCAN+rVV10", "starting_structure": "a calculated one, made by putting other elements into a structure from the Materials Project or the Crystallography Open Database and relaxing it with the learned potential PET-OMat"}, "values": {"conductivity_W_per_m_K": 3.1, "conductivity_by_axis_W_per_m_K": {"a": 3.5, "b": 2.9, "c": 2.9}, "isotopically_pure_conductivity_W_per_m_K": 3.1, "conductivity_in_100_nm_grains_W_per_m_K": 1.6, "conductivity_by_axis_within_one_100_nm_grain_W_per_m_K": {"a": 1.9, "b": 1.6, "c": 1.4}, "frequency_below_which_heat_is_carried_in_100_nm_grains_cm-1": {"50%": 30, "90%": 84}, "percent_of_heat_by_the_lowest_three_branches_in_100_nm_grains": 57, "lattice_thermal_diffusivity_mm2_per_s": 2.5, "isochoric_heat_capacity_MJ_per_m3_K": 1.25, "heat_carriers": {"median_free_path_nm": 100, "median_speed_km_per_s": 1.6, "median_lifetime_ps": 69, "percent_of_heat_capacity_that_carries_half_the_heat": 0.67}, "frequency_below_which_heat_is_carried_cm-1": {"50%": 22, "90%": 59}, "percent_of_heat_by_frequency_cm-1": {"0 to 10": 10, "10 to 20": 32, "20 to 30": 30, "30 to 40": 9, "40 to 50": 6, "50 to 60": 4, "60 to 70": 2, "70 to 80": 2, "80 to 90": 2, "over 90": 4}, "percent_of_heat_by_branch": {"1": 26, "2": 29, "3": 21, "4": 3, "5": 3, "6": 3, "7 to 24": 16}, "modes_that_carry_the_most_heat": [{"branch": 3, "at": "q = (1/17, 0, 0)", "equivalent_wavevectors": 2, "frequency_cm-1": 15, "speed_km_per_s": 3.4, "lifetime_ps": 230, "percent_of_heat": 3.6}, {"branch": 3, "at": "q = (1/17, 1/7, 0)", "equivalent_wavevectors": 4, "frequency_cm-1": 22, "speed_km_per_s": 3.1, "lifetime_ps": 120, "percent_of_heat": 3.2}, {"branch": 3, "at": "q = (0, 1/7, 0)", "equivalent_wavevectors": 2, "frequency_cm-1": 18, "speed_km_per_s": 3.4, "lifetime_ps": 140, "percent_of_heat": 2.8}, {"branch": 3, "at": "q = (1/17, 0, 1/11)", "equivalent_wavevectors": 4, "frequency_cm-1": 23, "speed_km_per_s": 3.5, "lifetime_ps": 87, "percent_of_heat": 2.7}, {"branch": 3, "at": "q = (0, 0, 1/11)", "equivalent_wavevectors": 2, "frequency_cm-1": 15, "speed_km_per_s": 3.1, "lifetime_ps": 150, "percent_of_heat": 2.1}, {"branch": 2, "at": "q = (1/17, 1/7, 1/11)", "equivalent_wavevectors": 8, "frequency_cm-1": 16, "speed_km_per_s": 2.0, "lifetime_ps": 110, "percent_of_heat": 2.0}, {"branch": 1, "at": "q = (0, 0, 1/11)", "equivalent_wavevectors": 2, "frequency_cm-1": 9, "speed_km_per_s": 1.8, "lifetime_ps": 420, "percent_of_heat": 1.9}, {"branch": 2, "at": "q = (1/17, 0, 0)", "equivalent_wavevectors": 2, "frequency_cm-1": 9, "speed_km_per_s": 2.0, "lifetime_ps": 360, "percent_of_heat": 1.8}], "heat_capacity_weighted_anharmonic_linewidth_percent_of_frequency": 2.6, "cubic_forces_at_classical_thermal_displacements_percent_of_harmonic": 24, "four_phonon_percent_of_heat_carrying_phonons_scattering": 29, "tunnelling_percent_of_conductivity": 3}, "ground_state": {"method": "r²SCAN+rVV10", "program": "dft", "energy_above_hull_meV_per_atom": 21, "magnetic_order": "none"}, "notes_on_the_results": {"notes": ["The conductivity would be 53% higher without four-phonon scattering, and 1% lower in the relaxation-time approximation.", "Our own correction for the longest sound waves, which phono3py's mesh samples poorly, gives 13% of the conductivity.", "Tunnelling isn't calculated again for the mean values without four-phonon scattering, with one isotope of each element and in grains, but is held at 0.09 W/(m K).", "By the fitted force constants, the lowest optical mode at Γ is 31 cm⁻¹, moving the atoms mostly along a, with 58% of its kinetic energy on Cd (40% on Cd1 and 16% on Cd3) and 42% on Te (31% on Te1 and 11% on Te2); and the lowest mode of the waves that double the cell, at q = (0, 1/2, 0), is 19 cm⁻¹, moving the atoms mostly along a, with 51% of its kinetic energy on Te (27% on Te1 and 24% on Te2) and 49% on Cd (27% on Cd1 and 22% on Cd3). Under 40 cm⁻¹ the fit can be off by tens of cm⁻¹, and can hide a weak instability.", "A separate calculation of its harmonic spectrum, by frozen waves, found no imaginary mode at its own wavevectors.", "The remaining notes are on the crystal's structure and ground state.", "Another structure of this formula, one from Alexandria in space group Pmn2_1, lies 7 meV per atom below the crystal."]}, "run_times": {"this_property": ["Drawing of randomly displaced supercells: 1 s on 4 vCPUs (Intel Xeon).", "r²SCAN+rVV10 single point, 176 runs: from 9 s (32 atoms, 6 k-points) to 32 s (32 atoms, 8 k-points) on 16 vCPUs, summing to 46 min.", "r²SCAN+rVV10 single point, 6 runs (24 atoms, 8 k-points): 26 to 70 s each on 4 vCPUs, summing to 5.4 min.", "r²SCAN DFPT permittivity and Born charges with their ground state (8 atoms, 96 k-points, 350-point k-mesh for the density and further k-points of its own for the field's response): 3.5 min on 4 vCPUs (AMD EPYC 9R45).", "phono3py and FourPhonon, phonon Boltzmann transport with three-phonon scattering and randomly sampled four-phonon processes, after a fit of force constants to given forces (8 atoms, 1,309 three-phonon q-points): 3.4 min on 16 vCPUs (AMD EPYC).", "Together these used 14 vCPU-hours."]}}